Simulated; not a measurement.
{"formula": "CaAuIn3", "space_group": "P2_1/m", "property": "orbital make-up of the electronic states", "method": {"name": "r²SCAN, with Löwdin's projections of the states", "program": "our DFT code", "known_error": "In our tests on 61 crystals, our DFT code and VASP agreed within 0.05 eV on a centre and 1 point on a share nine times in ten, but another choice of orbitals often changes a share by 10 to 60% of itself, and typically moves a centre by 0.1 eV, or by 0.3 for an early metal's d and 0.7 for a metal's p."}, "notes": ["Our DFT code projects the states on free atoms' orbitals, made orthogonal by Löwdin's method, and our own script averages over energy, so counts and shares are approximate.", "A shell's centre is the mean energy of the middle 80% of its filled states, over all its element's atoms, and its marks are the means around their 10% and 90% points. Its count includes its share of the bonds, so a formally empty shell has one too.", "Energies are from the Fermi level, and states are counted down to −12 eV, or −17 for In 5s and In 5p. A shell may have gaps between its marks, so its centre is a mean and needn't be a level. Weight in a distant band can pull a mark far out, and the centre too.", "Densities of states are of both spins, and are converged to about 5%, except beside narrow peaks and in dips. Those at the Fermi level are averaged over about 0.1 eV, so beside a steep edge they take in its tail.", "The rest of the states lies in shells that aren't named, such as most elements' outer s, or in no orbital, as between the atoms. Most metals' empty p shells aren't projected on, so their neighbours' counts and shares take in part of that weight.", "The empty d shell of Ca is projected on for the shares, and not for the counts.", "The d shell of Ca is wide enough to take in part of the neighbours' states, so its weight at the Fermi level can be too high.", "These states are calculated without spin–orbit coupling, which would split Au 5d and In 5p."], "caution": "The crystal's structure or ground state is in some doubt; see the notes after the results.", "structure": {"cell": {"a": 6.145, "b": 6.345, "c": 7.139, "beta": 114.7}, "sites": [["Ca", "2e", 0.0757, 0.25, 0.355], ["Au", "2e", 0.7013, 0.25, 0.5439], ["In", "2e", 0.1268, 0.25, 0.8734], ["In", "4f", 0.4749, 0.5104, 0.2068]], "relaxed_in": "r²SCAN", "starting_structure": "a calculated one from the Alexandria database"}, "values": {"filled_shells": {"Au 5d": {"electrons_per_atom": 9.6, "centre_eV": -5.18, "lower_mark_eV": -6.0, "upper_mark_eV": -4.2}, "In 5s": {"electrons_per_atom": 1.2, "centre_eV": -5.57, "lower_mark_eV": -8.8, "upper_mark_eV": -1.5}, "In 5p": {"electrons_per_atom": 2.3, "centre_eV": -3.16, "lower_mark_eV": -7.3, "upper_mark_eV": -0.6}}, "states_at_the_fermi_level_per_eV_per_atom": 0.33, "mean_states_per_eV_per_atom_in_ranges_from_the_fermi_level": {"−1.5 to 0 eV": 0.4, "−0.3 to 0 eV": 0.33, "0 to 0.3 eV": 0.32, "0 to 1.5 eV": 0.38}, "shares_at_the_fermi_level_percent": {"In 5p": 54, "Ca 3d": 17, "In 5s": 16, "Au 5d": 4, "the rest": 10}, "states_at_the_fermi_level_per_eV_per_atom_of_its_element": {"Ca 3d": 0.28, "Au 5d": 0.063, "In 5s": 0.088, "In 5p": 0.3}}, "ground_state": {"method": "r²SCAN", "program": "our DFT code", "energy_above_hull_meV_per_atom": 61, "magnetic_order": "none"}, "notes_on_the_results": {"notes": ["Within 1.5 eV of the Fermi level the density of states, per eV and atom and averaged over about 0.1 eV, is highest (0.47) at −1.10 eV. Within 1.5 eV of the Fermi level it is lowest (0.30) at +0.35 eV.", "The remaining notes are on the crystal's structure and ground state.", "Another structure of this formula, one built by analogy with a form of SrAuIn₃, in space group I4mm, lies 32 meV per atom below the crystal."]}, "run_times": {"this_property": ["Our DFT code, r²SCAN single point with density of states, 2 runs (10 atoms, 252 k-points, 1,320-point k-mesh for the density of states): 32 to 35 s each on 16 vCPUs (AMD EPYC).", "Of these, the runs added for the analysis of the shells (methods run: r²SCAN) used 9.3 vCPU-minutes.", "Of these, the runs added for the analysis of the Fermi level (methods run: r²SCAN) used 8.5 vCPU-minutes.", "A calculation may also rest on runs that weren't added for it."]}}